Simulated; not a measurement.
{"series": "Ions by the loss of Br from TeBrX, in the gas", "what_changes": "the ligand X", "about": "These values are gathered from the members' own records, and the series may have further members that aren't given here. A pair of members is compared in the methods that have both. The methods disagree on it if two put it in opposite orders, each by more than any stated margin, and it's otherwise too close to tell if one is within that margin. Signs are counted likewise. A percentage is null where the mean size is within the margin. Agreement between methods doesn't show that they're right.", "quantities": [{"quantity": "the threshold at 0 K of dissociative attachment, with the electron on what is lost, in eV", "methods_and_checks": ["A threshold is the least energy that an electron has to bring for the parts at rest, with no barrier or resonance calculated, and a negative one means that the step gives out energy. Single points in PySCF, in a triple-zeta basis with diffuse functions (quadruple zeta for CCSD(T)), on ωB97X-D3(BJ) structures, with a shared spin–orbit shift and, unless the value is vertical, zero-point energy. A member may never have been made. Each ion has the lowest form that any start reached. Other isomers weren't searched for, and may lie lower. Thresholds of attachment aren't checked against measurements."], "members": [{"member": "e⁻ + TeHBr → TeH + Br⁻ (X = H)", "ωB97M-V": -1.3, "PBE0-D3(BJ)": -1.17, "r²SCAN-D4": -1.25, "B2GP-PLYP-D3(BJ)": -1.25, "CCSD(T)": -1.28}, {"member": "e⁻ + TeMeBr → TeMe + Br⁻ (X = Me)", "ωB97M-V": -1.18, "PBE0-D3(BJ)": -1.05, "r²SCAN-D4": -1.13, "B2GP-PLYP-D3(BJ)": -1.11, "CCSD(T)": -1.15}, {"member": "e⁻ + TeBr2 → TeBr + Br⁻ (X = Br)", "ωB97M-V": -1.3, "PBE0-D3(BJ)": -1.17, "r²SCAN-D4": -1.23, "B2GP-PLYP-D3(BJ)": -1.22, "CCSD(T)": -1.27}, {"member": "e⁻ + TeBr(NH2) → Te(NH2) + Br⁻ (X = NH2, amido)", "ωB97M-V": -1.05, "PBE0-D3(BJ)": -0.93, "r²SCAN-D4": -0.99, "B2GP-PLYP-D3(BJ)": -0.99, "CCSD(T)": -1.01}], "agreement": {"margin": 0.05, "all methods": {"on_each_member's_sign": {"agree": 4, "disagree": 0}, "on_each_pair's_order": {"agree": 5, "disagree": 0, "too_close_to_tell": 1}}, "PBE0-D3(BJ) against ωB97M-V": {"on_each_member's_sign": {"agree": 4, "disagree": 0}, "on_each_pair's_order": {"agree": 5, "disagree": 0, "too_close_to_tell": 1}, "mean_difference": 0.128, "mean_absolute_difference_as_percent_of_the_mean_size": 10.6, "mean_absolute_difference_in_changes_between_members_as_percent_of_their_mean_size": 3.4}, "r²SCAN-D4 against ωB97M-V": {"on_each_member's_sign": {"agree": 4, "disagree": 0}, "on_each_pair's_order": {"agree": 5, "disagree": 0, "too_close_to_tell": 1}, "mean_difference": 0.0575, "mean_absolute_difference_as_percent_of_the_mean_size": 4.8, "mean_absolute_difference_in_changes_between_members_as_percent_of_their_mean_size": 8.0}, "B2GP-PLYP-D3(BJ) against ωB97M-V": {"on_each_member's_sign": {"agree": 4, "disagree": 0}, "on_each_pair's_order": {"agree": 5, "disagree": 0, "too_close_to_tell": 1}, "mean_difference": 0.065, "mean_absolute_difference_as_percent_of_the_mean_size": 5.4, "mean_absolute_difference_in_changes_between_members_as_percent_of_their_mean_size": 11.5}, "CCSD(T) against ωB97M-V": {"on_each_member's_sign": {"agree": 4, "disagree": 0}, "on_each_pair's_order": {"agree": 5, "disagree": 0, "too_close_to_tell": 1}, "mean_difference": 0.03, "mean_absolute_difference_as_percent_of_the_mean_size": 2.5, "mean_absolute_difference_in_changes_between_members_as_percent_of_their_mean_size": 6.9}}}, {"quantity": "the threshold at 0 K of dissociative ionisation, in eV", "methods_and_checks": ["A threshold is the least energy that an electron has to bring for the parts at rest, with no barrier or resonance calculated, and a negative one means that the step gives out energy. Single points in PySCF, in a triple-zeta basis with diffuse functions (quadruple zeta for CCSD(T)), on ωB97X-D3(BJ) structures, with a shared spin–orbit shift and, unless the value is vertical, zero-point energy. A member may never have been made. Each ion has the lowest form that any start reached. Other isomers weren't searched for, and may lie lower. The check that follows covers only the members that are marked as within it. On 16 measured thresholds of dissociative ionisation (of halomethanes, three hydrides and three carbonyls), ωB97M-V is off by a mean of 0.25 eV (2.1%), which passes the limit of 3% that was set beforehand, as do its trends."], "members": [{"member": "e⁻ + TeHBr → TeH⁺ + Br + 2 e⁻ (X = H)", "ωB97M-V": 11.0, "PBE0-D3(BJ)": 11.15, "r²SCAN-D4": 11.13, "B2GP-PLYP-D3(BJ)": 10.97, "CCSD(T)": 10.98}, {"member": "e⁻ + TeMeBr → TeMe⁺ + Br + 2 e⁻ (X = Me)", "ωB97M-V": 10.42, "PBE0-D3(BJ)": 10.54, "r²SCAN-D4": 10.5, "B2GP-PLYP-D3(BJ)": 10.42, "CCSD(T)": 10.45}, {"member": "e⁻ + TeBr2 → TeBr⁺ + Br + 2 e⁻ (X = Br)", "ωB97M-V": 10.65, "PBE0-D3(BJ)": 10.74, "r²SCAN-D4": 10.69, "B2GP-PLYP-D3(BJ)": 10.64, "CCSD(T)": 10.67}, {"member": "e⁻ + TeBr(NH2) → Te(NH2)⁺ + Br + 2 e⁻ (X = NH2, amido)", "note": "The methods disagree on the spin of Te(NH2)⁺: the singlet is lower in ωB97M-V, by up to 0.02 eV. The relaxed Te(NH2)⁺ is taken as the triplet in every method.", "ωB97M-V": 10.34, "PBE0-D3(BJ)": 10.45, "r²SCAN-D4": 10.41, "B2GP-PLYP-D3(BJ)": 10.33, "CCSD(T)": 10.39}], "agreement": {"margin": 0.05, "all methods": {"on_each_member's_sign": {"agree": 4, "disagree": 0}, "on_each_pair's_order": {"agree": 6, "disagree": 0}}, "PBE0-D3(BJ) against ωB97M-V": {"on_each_member's_sign": {"agree": 4, "disagree": 0}, "on_each_pair's_order": {"agree": 6, "disagree": 0}, "mean_difference": 0.117, "mean_absolute_difference_as_percent_of_the_mean_size": 1.1, "mean_absolute_difference_in_changes_between_members_as_percent_of_their_mean_size": 8.6}, "r²SCAN-D4 against ωB97M-V": {"on_each_member's_sign": {"agree": 4, "disagree": 0}, "on_each_pair's_order": {"agree": 6, "disagree": 0}, "mean_difference": 0.08, "mean_absolute_difference_as_percent_of_the_mean_size": 0.8, "mean_absolute_difference_in_changes_between_members_as_percent_of_their_mean_size": 12.7}, "B2GP-PLYP-D3(BJ) against ωB97M-V": {"on_each_member's_sign": {"agree": 4, "disagree": 0}, "on_each_pair's_order": {"agree": 6, "disagree": 0}, "mean_difference": -0.0125, "mean_absolute_difference_as_percent_of_the_mean_size": 0.1, "mean_absolute_difference_in_changes_between_members_as_percent_of_their_mean_size": 4.1}, "CCSD(T) against ωB97M-V": {"on_each_member's_sign": {"agree": 4, "disagree": 0}, "on_each_pair's_order": {"agree": 6, "disagree": 0}, "mean_difference": 0.02, "mean_absolute_difference_as_percent_of_the_mean_size": 0.3, "mean_absolute_difference_in_changes_between_members_as_percent_of_their_mean_size": 10.0}}}, {"quantity": "the threshold at 0 K of dissociative attachment, with the electron on what remains, in eV", "methods_and_checks": ["A threshold is the least energy that an electron has to bring for the parts at rest, with no barrier or resonance calculated, and a negative one means that the step gives out energy. Single points in PySCF, in a triple-zeta basis with diffuse functions (quadruple zeta for CCSD(T)), on ωB97X-D3(BJ) structures, with a shared spin–orbit shift and, unless the value is vertical, zero-point energy. A member may never have been made. Each ion has the lowest form that any start reached. Other isomers weren't searched for, and may lie lower. Thresholds of attachment aren't checked against measurements."], "members": [{"member": "e⁻ + TeHBr → TeH⁻ + Br (X = H)", "ωB97M-V": -0.04, "PBE0-D3(BJ)": 0.11, "r²SCAN-D4": 0.08, "B2GP-PLYP-D3(BJ)": 0.05, "CCSD(T)": -0.02}, {"member": "e⁻ + TeMeBr → TeMe⁻ + Br (X = Me)", "ωB97M-V": 0.44, "PBE0-D3(BJ)": 0.6, "r²SCAN-D4": 0.59, "B2GP-PLYP-D3(BJ)": 0.53, "CCSD(T)": 0.45}, {"member": "e⁻ + TeBr2 → TeBr⁻ + Br (X = Br)", "ωB97M-V": -0.39, "PBE0-D3(BJ)": -0.18, "r²SCAN-D4": -0.16, "B2GP-PLYP-D3(BJ)": -0.27, "CCSD(T)": -0.36}, {"member": "e⁻ + TeBr(NH2) → Te(NH2)⁻ + Br (X = NH2, amido)", "ωB97M-V": 0.64, "PBE0-D3(BJ)": 0.83, "r²SCAN-D4": 0.83, "B2GP-PLYP-D3(BJ)": 0.74, "CCSD(T)": 0.64}], "agreement": {"margin": 0.05, "all methods": {"on_each_member's_sign": {"agree": 3, "disagree": 0, "too_close_to_tell": 1}, "on_each_pair's_order": {"agree": 6, "disagree": 0}}, "PBE0-D3(BJ) against ωB97M-V": {"on_each_member's_sign": {"agree": 3, "disagree": 0, "too_close_to_tell": 1}, "on_each_pair's_order": {"agree": 6, "disagree": 0}, "mean_difference": 0.177, "mean_absolute_difference_as_percent_of_the_mean_size": 47.0, "mean_absolute_difference_in_changes_between_members_as_percent_of_their_mean_size": 5.9}, "r²SCAN-D4 against ωB97M-V": {"on_each_member's_sign": {"agree": 3, "disagree": 0, "too_close_to_tell": 1}, "on_each_pair's_order": {"agree": 6, "disagree": 0}, "mean_difference": 0.172, "mean_absolute_difference_as_percent_of_the_mean_size": 45.7, "mean_absolute_difference_in_changes_between_members_as_percent_of_their_mean_size": 10.4}, "B2GP-PLYP-D3(BJ) against ωB97M-V": {"on_each_member's_sign": {"agree": 3, "disagree": 0, "too_close_to_tell": 1}, "on_each_pair's_order": {"agree": 6, "disagree": 0}, "mean_difference": 0.1, "mean_absolute_difference_as_percent_of_the_mean_size": 26.5, "mean_absolute_difference_in_changes_between_members_as_percent_of_their_mean_size": 2.8}, "CCSD(T) against ωB97M-V": {"on_each_member's_sign": {"agree": 3, "disagree": 0, "too_close_to_tell": 1}, "on_each_pair's_order": {"agree": 6, "disagree": 0}, "mean_difference": 0.015, "mean_absolute_difference_as_percent_of_the_mean_size": 4.0, "mean_absolute_difference_in_changes_between_members_as_percent_of_their_mean_size": 2.8}}}]}